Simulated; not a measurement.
{"formula": "C16H20CoN14", "space_group": "P-1", "property": "refractive index and optical absorption", "method": {"name": "r²SCAN+rVV10 by independent particles, moved to HSE06's gap, without excitons, local fields, phonons or spin–orbit coupling", "program": "dft", "known_error": "We have no test on magnets, and in our tests on 54 other crystals with direct gaps over 1.2 eV, it missed the refractive index measured below the gap by 3% on average."}, "notes": ["HSE06 can open a false gap in a magnetic chalcogenide, pnictide or intermetallic compound of V, Cr, Fe, Co or Ni that is really a metal, or make a real gap far too wide: in one of our tests three times the measured one.", "The onsets share the error of HSE06's gap. In our tests on 44 magnetic insulators of 3d metals, HSE06 missed the measured gap, mostly an edge of absorption, by 0.7 eV on average, and was usually too wide.", "Coordinates of k are in the reciprocal axes of the conventional cell.", "The remaining notes are on the crystal's structure and ground state.", "Without a U, the gap in r²SCAN+rVV10 of a compound with moments on an open d shell can be several times too narrow.", "r²SCAN+rVV10 can choose the wrong magnetic order, or give one to a crystal that really has none."], "caution": "Some of these results are doubtful; see the notes after them.", "values": {"refractive_index_at_long_wavelengths": 1.74, "electronic_permittivity": 3.02, "refractive_index_at_589_nm": 1.77, "refractive_index_at_589_nm_by_polarisation": {"at 46° from b": 1.59, "at 44° from b": 1.68, "at 21° from c": 2.01}, "birefringence_at_long_wavelengths": 0.376, "birefringence_at_589_nm": 0.417, "abbe_number": 31, "onset_of_direct_absorption_at_1_per_μm_eV": 4.09, "onset_above_band_gap_eV": 0.44, "onset_of_direct_absorption_at_10_per_μm_eV": 4.18, "direct_absorption_at_589_nm_per_μm": 0, "efficiency_of_an_ideal_solar_cell_0.5_μm_thick_by_direct_absorption_percent": 0.0}, "structure": {"cell": {"a": 6.529, "b": 8.025, "c": 9.312, "alpha": 68.69, "beta": 81.21, "gamma": 83.96}, "sites": [["Co", "1a", 0, 0, 0], ["C", "2i", 0.0373, 0.1855, 0.6715], ["C", "2i", 0.1425, 0.7251, 0.8381], ["C", "2i", 0.1461, 0.9197, 0.2933], ["C", "2i", 0.2277, 0.6205, 0.0862], ["C", "2i", 0.2963, 0.3766, 0.553], ["C", "2i", 0.298, 0.2966, 0.7313], ["C", "2i", 0.3792, 0.1128, 0.1408], ["C", "2i", 0.4152, 0.0662, 0.3125], ["N", "2i", 0.1082, 0.3054, 0.5347], ["N", "2i", 0.1311, 0.7257, 0.7137], ["N", "2i", 0.1384, 0.1632, 0.7881], ["N", "2i", 0.143, 0.7434, 0.9711], ["N", "2i", 0.2064, 0.0054, 0.1471], ["N", "2i", 0.2528, 0.941, 0.3962], ["N", "2i", 0.2974, 0.5221, 0.1964], ["H", "2i", 0.0594, 0.3249, 0.431], ["H", "2i", 0.2243, 0.876, 0.5136], ["H", "2i", 0.2558, 0.3989, 0.7839], ["H", "2i", 0.2849, 0.5225, 0.5083], ["H", "2i", 0.3367, 0.2553, 0.0865], ["H", "2i", 0.3949, 0.1851, 0.3449], ["H", "2i", 0.4323, 0.333, 0.4885], ["H", "2i", 0.4492, 0.2363, 0.7647], ["H", "2i", 0.4308, 0.9973, 0.6645], ["H", "2i", 0.5168, 0.0806, 0.071]], "relaxed_in": "r²SCAN+rVV10", "starting_structure": "a measured one from the Crystallography Open Database"}, "ground_state": {"method": "r²SCAN+rVV10", "program": "dft", "energy_above_hull_meV_per_atom": 207, "magnetic_order": "ferromagnetic", "kind_of_order_is_decided_in_this_method": false}, "notes_on_the_results": {"notes": ["Every transition is moved up by 1.90 eV, which makes the least direct gap 3.73 eV, as in HSE06. The band gap in HSE06 is 3.65 eV, and without a phonon or the flip of a spin nothing is absorbed between the two.", "The transition across r²SCAN+rVV10's least direct gap, at a point near k = (0.14, 0.16, 0.47), is forbidden or nearly so: its Kane energy 2|p|²/m is under 0.01 eV. The first transition at that point whose mean Kane energy is 1 eV or more lies 2.10 eV higher.", "Direct absorption that is under 1 per μm, but can still matter in a thick piece, begins at the least direct gap of 3.73 eV.", "Some polarisation reaches 1 per μm at 4.08 eV, and at 4.91 eV all of them do, a spread of 0.84 eV. The first polarisation lies at 22° from c and the last at 37° from b, 90° apart. In between, the strongest absorption falls back to 0.17 per μm, at 4.81 eV.", "Up to 11 eV, the mean ε₂, smoothed by 0.1 eV, has 5 peaks, of which the lowest in energy and the most prominent are 1.1 at 4.3 eV, 1.4 at 5.8 eV, 6.3 at 8.1 eV and 2.6 at 9.5 eV.", "The shift exceeds the gap that it corrects, so the strength of the absorption near the edge is uncertain. Where that absorption is strong, the index is uncertain too, even at long wavelengths. In a magnet one shift for all transitions is crude, and those within an ion's own shell, which colour many such crystals, are missing.", "The remaining notes are on the crystal's structure and ground state.", "Its volume ends 6% smaller than in the measured structure from which it began. The calculation leaves out thermal and zero-point expansion.", "The magnetic order is undecided, since the lowest states are too close to rank with confidence.", "With one of its ions in another spin state, the crystal lies lower than in the state to which the values belong."]}, "run_times": {"this_property": ["HSE06 single point with band energies (51 atoms, 24 k-points, bands at 5 k-points, spin-polarised): 2.3 min on 32 vCPUs (Intel Xeon).", "r²SCAN+rVV10 single point with independent-particle optics (51 atoms, 96 k-points, 24-point k-mesh for the optics, 207 bands, k·p interpolation between the k-points, spin-polarised): 1.9 min on 16 vCPUs (Intel Xeon).", "r²SCAN+rVV10 single point with independent-particle optics (51 atoms, 96 k-points, 1 k-point for the optics, 70 empty bands, spin-polarised): 3.8 min on 16 vCPUs (Intel Xeon).", "Together these used 2.8 vCPU-hours."]}}